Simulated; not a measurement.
{"formula": "VPd4Zn", "space_group": "P4/mmm", "property": "relaxed structure and formation energy", "method": {"name": "r²SCAN", "program": "dft", "known_error": "On magnetic metals in our tests, it missed measured formation enthalpies by 0.08 eV per atom and volumes by 2% on average. Its competing phases and elements may have used any of our builds. Put on one zero, their energies agreed within 0.13 meV per atom in nine of ten, but about one magnetic run in fifty ended in another state."}, "notes": ["A learned potential took the relaxation's first steps, and DFT finished it. No distortion of lower symmetry was looked for, except any that an order of spins or orbitals brings, so the crystal may be unstable against one.", "The hull is built from a list of measured and predicted phases of these elements, in the same method. Most of those were relaxed by a learned potential and then loosely by DFT, which in a few left the potential's cell as it was.", "In our tests the cohesive energies of 22 transition metals missed by 0.4 eV per atom on average, and a compound carries its elements' errors in proportion.", "The states at the Fermi level are averaged over about 0.1 eV.", "A label such as Pd1 counts that element's sites, in the structure's order.", "The formation energy is relative to bcc V, fcc Pd (ferromagnetic in r²SCAN, unlike the real metal; the moments lower that metal by about 10 meV per Pd atom) and hcp Zn.", "Our list of phases has no other structure of this formula, so none was compared.", "r²SCAN can give a metal moments that are too large, or that the real one lacks, and can choose the wrong order."], "caution": "Some of these results are doubtful; see the notes after them.", "structure": {"cell": {"a": 2.81, "c": 10.966}, "sites": [["V", "1a", 0, 0, 0], ["Pd", "2g", 0, 0, 0.3476], ["Pd", "2h", 0.5, 0.5, 0.1632], ["Zn", "1d", 0.5, 0.5, 0.5]], "relaxed_in": "r²SCAN", "before_relaxation": {"source": "a calculated one from the Alexandria database", "space_group": "P4/mmm", "cell": {"a": 2.793, "c": 11.281}, "sites": [["V", "1a", 0, 0, 0], ["Pd", "2g", 0, 0, 0.3438], ["Pd", "2h", 0.5, 0.5, 0.1597], ["Zn", "1d", 0.5, 0.5, 0.5]]}}, "values": {"formation_energy_eV_per_atom": -0.36, "energy_above_hull_meV_per_atom": 37, "cohesive_energy_eV_per_atom": 4.12, "band_gap_eV": 0.0, "states_at_fermi_level_per_eV_per_atom": 0.66, "unenhanced_sommerfeld_coefficient_mJ_per_K2_per_mol_of_atoms": 1.56, "density_g_per_cm3": 10.39, "volume_Å3_per_atom": 14.43, "magnetic_order": "antiferromagnetic", "kind_of_order_is_decided_in_this_method": true, "net_moment_μB_per_formula_unit": 0.0, "dimensions_of_bonding": 3, "is_polar": false, "nearest_neighbours_Å": {"Pd–Zn": 2.6, "V–Pd": 2.67}, "neighbours": {"V": "8 Pd at 2.67 Å and 4 V at 2.81 Å [cuboctahedron]", "Pd1": "4 Zn at 2.60 Å and 8 Pd (4 at 2.81 and 4 at 2.84 Å) [cuboctahedron]", "Pd2": "4 V at 2.67 Å and 8 Pd (4 at 2.81 and 4 at 2.84 Å) [cuboctahedron]", "Zn": "8 Pd at 2.60 Å and 4 Zn at 2.81 Å [cuboctahedron]"}, "lowest_mixture_of_other_formulas": [{"formula": "VPd2", "space_group": "Immm", "share_of_atoms": 0.5, "formation_energy_eV_per_atom": -0.314, "structure_is_from": "the Materials Project"}, {"formula": "Pd2Zn", "space_group": "Pnma", "share_of_atoms": 0.5, "formation_energy_eV_per_atom": -0.48, "structure_is_from": "the Materials Project"}], "energy_above_that_mixture_meV_per_atom": 37}, "notes_on_the_results": {"notes": ["In its magnetic order, a distortion strains the crystal by up to 0.5%, which is averaged out in the structure that is given."]}, "run_times": {"relaxation_and_ground_state": ["The learned potential PET-OMat, first guess at the structure, which DFT may not use (6 atoms): 10 s on 4 vCPUs (AMD EPYC).", "r²SCAN single point, 12 runs: from 5 s (6 atoms, 392 k-points, light settings) to 24 s (12 atoms, 200 k-points, spin-polarised, light settings) on 4 vCPUs (AMD EPYC), summing to 2.7 min.", "r²SCAN single point, 5 runs (spin-polarised): from 22 s (12 atoms, 546 k-points) to 26 s (24 atoms, 128 k-points, light settings) on 16 vCPUs (AMD EPYC), summing to 2.0 min.", "r²SCAN relaxation, 4 runs (spin-polarised): from 15 s (6 atoms, 484 k-points, 6 steps) to 41 s (12 atoms, 486 k-points, 4 steps) on 16 vCPUs, summing to 1.8 min.", "r²SCAN single point with band energies (12 atoms, 546 k-points, bands at 236 k-points, spin-polarised): 41 s on 16 vCPUs (AMD EPYC).", "Together these used 83 vCPU-minutes."]}}